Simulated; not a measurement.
{"series": "Loss of NMe2 from As(NMe2)Z2 as a radical, in the gas", "what_changes": "the ligand Z, which stays", "about": "These values are gathered from the members' own records, and the series may have further members that aren't given here. A pair of members is compared in the methods that have both. The methods disagree on it if two put it in opposite orders, each by more than any stated margin, and it's otherwise too close to tell if one is within that margin. Signs are counted likewise. A percentage is null where the mean size is within the margin. Agreement between methods doesn't show that they're right.", "quantities": [{"quantity": "the reaction's enthalpy at 298 K, in kJ/mol", "methods_and_checks": ["Single points, in Gaussian bases, on PBE0-D3(BJ) structures, with shared vibrational and spin–orbit terms. CCSD(T) is in a triple-zeta basis, with MP2's correction to quadruple zeta. A member may never have been made. The check that follows covers only the members that are marked as within it. On 36 measured main-group bond enthalpies (nearly all to H, halogens or alkyls, and none of them to Ga or In), ωB97M-V is off by a mean of 10 kJ/mol (3.1%), and passes the marks that were set beforehand."], "members": [{"member": "AsH2(NMe2) (Z = H)", "ωB97M-V": 221.9, "PBE0-D3(BJ)": 215.6, "r²SCAN-D4": 200.7, "ωB97M(2)": 234.6, "CCSD(T)": 228.1}, {"member": "AsMe2(NMe2) (Z = Me)", "ωB97M-V": 236.8, "PBE0-D3(BJ)": 227.5, "r²SCAN-D4": 213.2, "ωB97M(2)": 249.7, "CCSD(T)": 243.7}, {"member": "AsCl2(NMe2) (Z = Cl)", "ωB97M-V": 248.2, "PBE0-D3(BJ)": 240.8, "r²SCAN-D4": 228.9, "ωB97M(2)": 262.4, "CCSD(T)": 256.2}, {"member": "As(NMe2)3 (Z = NMe2, dimethylamido)", "ωB97M-V": 239.6, "PBE0-D3(BJ)": 228.0, "r²SCAN-D4": 212.7, "ωB97M(2)": 250.0, "CCSD(T)": 246.2}], "agreement": {"margin": 4.0, "all methods": {"on_each_member's_sign": {"agree": 4, "disagree": 0}, "on_each_pair's_order": {"agree": 5, "disagree": 0, "too_close_to_tell": 1}}, "PBE0-D3(BJ) against ωB97M-V": {"on_each_member's_sign": {"agree": 4, "disagree": 0}, "on_each_pair's_order": {"agree": 5, "disagree": 0, "too_close_to_tell": 1}, "mean_difference": -8.65, "mean_absolute_difference_as_percent_of_the_mean_size": 3.7, "mean_absolute_difference_in_changes_between_members_as_percent_of_their_mean_size": 21.8}, "r²SCAN-D4 against ωB97M-V": {"on_each_member's_sign": {"agree": 4, "disagree": 0}, "on_each_pair's_order": {"agree": 5, "disagree": 0, "too_close_to_tell": 1}, "mean_difference": -22.8, "mean_absolute_difference_as_percent_of_the_mean_size": 9.6, "mean_absolute_difference_in_changes_between_members_as_percent_of_their_mean_size": 30.8}, "ωB97M(2) against ωB97M-V": {"on_each_member's_sign": {"agree": 4, "disagree": 0}, "on_each_pair's_order": {"agree": 5, "disagree": 0, "too_close_to_tell": 1}, "mean_difference": 12.5, "mean_absolute_difference_as_percent_of_the_mean_size": 5.3, "mean_absolute_difference_in_changes_between_members_as_percent_of_their_mean_size": 14.2}, "CCSD(T) against ωB97M-V": {"on_each_member's_sign": {"agree": 4, "disagree": 0}, "on_each_pair's_order": {"agree": 5, "disagree": 0, "too_close_to_tell": 1}, "mean_difference": 6.92, "mean_absolute_difference_as_percent_of_the_mean_size": 2.9, "mean_absolute_difference_in_changes_between_members_as_percent_of_their_mean_size": 7.0}}}, {"quantity": "the length of the bond that breaks, in Å", "methods_and_checks": ["Relaxed in PBE0-D3(BJ), in the DFT code. On 33 measured gas-phase bond lengths, PBE0-D3(BJ) is off by a mean of 0.009 Å (0.5%), and passes the marks that were set beforehand."], "members": [{"member": "AsH2(NMe2) (Z = H)", "PBE0-D3(BJ)": 1.851}, {"member": "AsMe2(NMe2) (Z = Me)", "PBE0-D3(BJ)": 1.858}, {"member": "AsCl2(NMe2) (Z = Cl)", "PBE0-D3(BJ)": 1.806}, {"member": "As(NMe2)3 (Z = NMe2, dimethylamido)", "PBE0-D3(BJ)": 1.865}]}]}